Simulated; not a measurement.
{"material": "amorphous SiO₂/largely crystalline HfO₂ with an oxide layer of 50% La and 50% Nb", "family": "dipole layers between amorphous silica and largely crystalline hafnia", "design": {"dopant": "La", "codopant": "Nb", "share": 50}, "added_cations_1e14_per_cm2": {"La": 3.63, "Nb": 3.63}, "method": "Learned potentials made this structure. NEP89 quenched the two films, and PET-MAD relaxed them, and then, with every mass set to 25 u, melted the middle of the stack at 5000 K, held it at 3200 K for 4.5 ps, cooled it to 1400 K in 9 ps and then to 100 K, and relaxed it. r²SCAN at 500 eV (PAW, Γ point, dipole correction) then relaxed it for up to 12 steps, towards 0.12 eV/Å. Atoms tagged 0 stayed where the potentials put them, and those tagged 2 moved as one body. The undoped stacks' and crystalline oxides' values were calculated beforehand in the DFT code, with the same PAW files. A threshold shift is the vacuum step of a blank, which is the same stack with a layer of HfO₂, less this stack's.", "check_against_measurements": "This method missed its check: for six elements, differences between mean shifts were 0.32 V off, where 0.25 was allowed and predicting no change gives 0.44. That supports a large change's direction, and not its size. The other quantities are unchecked. No measured shift was compared for Nb.", "limits": "There is no silicon channel, gate metal or fixed charge, and the layer was put at the interface by hand. The potentials have no explicit long-range electrostatics. PET-MAD's energies favour large dipoles more than r²SCAN's do, so it probably exaggerates differences between layers. The slab's free faces can set its gap. The melt's height is fixed by an assumed volume for each oxide, which the added thickness mostly repeats.", "note": "This is one small glass. Its step scatters from glass to glass by 0.6 to 1.2 V, depending on the layer, so only the mean of many is a prediction. A state's shares are as the DFT code divides it among the atoms, and another division would give other shares.", "zero_of_the_shifts": "The blank only adds HfO₂ to HfO₂, which should shift nothing, yet its vacuum step lies 0.26 ± 0.05 V from that of the stack with no layer, for an unknown cause. So the zero of these shifts is unsure by about that much, and those from the blank were mostly more negative than the measured ones.", "threshold_shift_of_all_cells_V": {"mean": -0.347, "standard_error": 0.067, "cells": 127, "mean_from_the_stack_with_no_layer": -0.077}, "r2SCAN": {"vacuum_step_hafnia_less_silica_eV": -1.566, "slab_gap_eV": 3.55, "highest_filled_state_shares": {"O": 0.93, "Si": 0.02, "Hf": 0.03, "La": 0.02, "Nb": 0.0}, "lowest_empty_state_shares": {"O": 0.32, "Si": 0.0, "Hf": 0.04, "La": 0.03, "Nb": 0.61}, "threshold_shift_V": -0.114, "largest_force_left_eV_per_angstrom": 0.108, "dopants": {"La": {"effective_coordination_number": 5.48, "oxygen_bond_angstrom": 2.435, "share_of_its_oxygens_on_Si": 0.45, "share_of_its_oxygens_on_Hf": 0.5}, "Nb": {"effective_coordination_number": 4.58, "oxygen_bond_angstrom": 1.925, "share_of_its_oxygens_on_Si": 0.28, "share_of_its_oxygens_on_Hf": 0.61}}, "Si_O_Si_bridges": 42, "oxygens_on_one_Si": 12, "O_O_bonds": 0}, "structure_from_the_learned_potentials": {"cell_angstrom": [10.5, 10.5, 30.0], "elements": "O O Si O O Si O Si Si O O O Si O O O O O O O O O O Si O O O O O Si Si O Si Si O O O O Si O O O O Si Si O Si Si Si O O Si Si O Si O O O Si O O O Si O Si O O Si O O O Si O O Hf O O O Hf O Hf O O O O O O Hf O O Hf O O O O O Hf O Hf O Hf O Hf O Hf Hf O Hf Hf Hf O Hf O O Hf O O Hf O Hf O Hf O O O O O O O O Hf Hf O Hf O O O O Hf O Hf O O O La O O O O O O Nb Nb O Nb La La O O La O O Nb O O O O O", "tags": "101110010000011110111100011001100101111000100010100000101101001000011010121221211211122112111121122211222212222121212122112212211112111222211212111111111111111111111111", "positions_angstrom": [[6.775, 7.135, 11.513], [4.267, 9.809, 8.938], [10.008, 10.174, 13.81], [7.08, 3.744, 15.392], [5.036, 2.884, 13.772], [1.011, 0.326, 6.89], [6.202, 9.382, 7.017], [7.486, 0.173, 12.251], [4.406, 6.244, 7.359], [1.91, 1.123, 5.789], [3.037, 5.492, 7.75], [6.726, 3.792, 5.329], [10.164, 8.204, 6.778], [1.176, 6.533, 10.031], [4.941, 4.834, 15.739], [0.517, 9.915, 12.579], [6.105, 5.227, 13.313], [7.624, 4.59, 7.748], [2.169, 9.389, 10.593], [3.34, 9.135, 18.701], [9.346, 8.759, 14.357], [3.137, 1.265, 10.223], [8.337, 10.475, 8.008], [10.288, 6.881, 9.319], [7.386, 8.302, 9.056], [1.946, 4.053, 9.539], [8.697, 0.52, 13.264], [5.408, 3.419, 7.611], [9.9, 5.67, 8.313], [2.011, 9.381, 12.212], [6.084, 6.799, 12.951], [10.489, 1.35, 7.596], [3.357, 1.663, 6.316], [1.684, 5.156, 10.707], [8.288, 2.269, 6.676], [0.539, 4.661, 11.742], [2.995, 5.536, 11.584], [10.283, 5.399, 15.983], [7.806, 8.006, 10.599], [9.252, 4.658, 5.826], [2.946, 2.609, 7.597], [0.332, 9.541, 6.164], [7.978, 9.457, 11.305], [2.288, 4.052, 7.925], [7.985, 3.82, 6.357], [8.599, 2.178, 9.312], [7.773, 2.77, 10.54], [4.647, 9.438, 7.396], [2.817, 10.382, 9.478], [0.233, 6.815, 6.143], [1.908, 10.267, 8.115], [6.268, 4.406, 8.601], [8.918, 1.454, 7.914], [4.84, 5.424, 5.993], [9.716, 4.278, 12.561], [10.433, 8.205, 8.392], [2.058, 7.836, 12.697], [6.507, 3.692, 10.032], [7.622, 9.087, 7.671], [9.178, 7.142, 10.48], [4.16, 0.255, 6.543], [5.475, 5.844, 8.568], [5.7, 4.145, 14.477], [4.175, 7.852, 7.149], [10.364, 5.351, 6.781], [8.543, 8.26, 6.618], [1.026, 4.237, 6.924], [3.018, 6.543, 12.901], [8.7, 3.632, 11.484], [4.233, 2.712, 5.399], [7.088, 1.52, 11.338], [5.255, 3.833, 6.015], [8.2, 9.535, 20.0], [6.762, 0.793, 24.61], [6.585, 2.722, 20.385], [6.765, 4.292, 24.62], [1.511, 0.791, 24.611], [8.917, 5.356, 13.492], [2.806, 9.533, 24.242], [7.683, 6.323, 16.306], [6.247, 4.924, 17.366], [9.532, 2.54, 22.851], [4.23, 5.383, 18.072], [8.306, 1.918, 19.542], [2.101, 0.287, 17.162], [9.203, 7.792, 24.663], [6.81, 6.039, 22.658], [4.274, 5.748, 19.968], [5.473, 4.393, 20.999], [6.807, 9.542, 22.653], [1.132, 5.933, 20.456], [0.321, 0.886, 21.052], [0.757, 9.466, 19.068], [3.133, 8.396, 15.972], [6.811, 2.549, 22.657], [6.361, 6.086, 19.049], [9.572, 6.365, 17.698], [1.559, 6.037, 22.658], [2.809, 2.536, 24.244], [6.763, 7.794, 24.612], [6.356, 9.61, 20.449], [8.024, 4.185, 20.684], [8.058, 9.539, 24.237], [4.279, 9.535, 22.851], [0.145, 0.79, 23.137], [8.059, 2.538, 24.241], [9.4, 0.489, 17.536], [8.059, 6.039, 24.244], [2.807, 6.034, 24.246], [0.144, 7.789, 23.138], [3.952, 7.786, 24.669], [0.51, 1.58, 16.582], [3.957, 4.285, 24.671], [6.934, 9.626, 15.984], [5.393, 7.787, 23.141], [5.754, 7.702, 20.961], [4.281, 6.037, 22.858], [9.694, 0.24, 19.472], [1.51, 7.786, 24.614], [0.148, 4.29, 23.141], [4.713, 0.866, 16.495], [1.93, 2.313, 20.424], [9.203, 0.787, 24.662], [9.53, 9.541, 22.845], [2.668, 5.752, 14.215], [3.951, 0.781, 24.664], [1.561, 2.546, 22.657], [5.662, 10.481, 18.746], [0.218, 4.149, 21.032], [3.403, 2.284, 18.829], [2.013, 9.152, 20.569], [5.398, 4.289, 23.145], [9.156, 6.516, 19.743], [9.564, 3.685, 19.364], [5.786, 0.948, 21.072], [4.283, 2.539, 22.857], [1.557, 9.538, 22.655], [9.206, 4.288, 24.664], [5.392, 0.787, 23.139], [9.282, 2.632, 16.159], [7.474, 6.107, 20.646], [1.514, 4.289, 24.619], [9.128, 8.248, 17.108], [9.531, 6.04, 22.855], [7.312, 1.36, 16.998], [2.85, 0.522, 20.517], [0.494, 2.221, 18.9], [4.513, 7.276, 12.925], [6.635, 7.741, 14.15], [3.192, 10.27, 12.937], [1.078, 7.235, 17.492], [3.916, 0.665, 18.139], [8.032, 8.192, 15.608], [2.837, 7.176, 20.29], [9.062, 4.268, 15.191], [2.426, 5.108, 16.362], [4.768, 9.474, 14.655], [1.676, 3.054, 16.226], [0.279, 0.401, 14.997], [4.465, 1.609, 11.976], [10.027, 3.266, 13.81], [6.047, 10.447, 12.933], [2.04, 8.817, 17.37], [0.496, 5.083, 18.666], [8.451, 4.551, 17.887], [0.508, 7.794, 21.103], [2.716, 4.5, 20.395], [6.174, 3.146, 18.387]]}, "structure_after_r2SCAN": {"cell_angstrom": [10.5, 10.5, 30.0], "elements": "O O Si O O Si O Si Si O O O Si O O O O O O O O O O Si O O O O O Si Si O Si Si O O O O Si O O O O Si Si O Si Si Si O O Si Si O Si O O O Si O O O Si O Si O O Si O O O Si O O Hf O O O Hf O Hf O O O O O O Hf O O Hf O O O O O Hf O Hf O Hf O Hf O Hf Hf O Hf Hf Hf O Hf O O Hf O O Hf O Hf O Hf O O O O O O O O Hf Hf O Hf O O O O Hf O Hf O O O La O O O O O O Nb Nb O Nb La La O O La O O Nb O O O O O", "tags": "101110010000011110111100011001100101111000100010100000101101001000011010121221211211122112111121122211222212222121212122112212211112111222211212111111111111111111111111", "positions_angstrom": [[6.77, 7.018, 11.383], [4.267, 9.809, 8.938], [10.107, 10.043, 13.599], [7.203, 3.526, 15.278], [5.09, 2.772, 13.718], [1.011, 0.326, 6.89], [6.202, 9.382, 7.017], [7.539, 0.146, 12.217], [4.406, 6.244, 7.359], [1.91, 1.123, 5.789], [3.037, 5.492, 7.75], [6.726, 3.792, 5.329], [10.164, 8.204, 6.778], [1.176, 6.505, 10.016], [5.151, 4.802, 15.569], [0.609, 9.818, 12.359], [6.254, 5.022, 13.127], [7.624, 4.59, 7.748], [2.288, 9.183, 10.517], [3.583, 8.894, 18.46], [9.431, 8.604, 14.029], [3.028, 1.183, 10.269], [8.337, 10.475, 8.008], [10.288, 6.881, 9.319], [7.386, 8.302, 9.056], [1.904, 4.009, 9.509], [8.814, 0.476, 13.159], [5.408, 3.419, 7.611], [9.9, 5.67, 8.313], [2.1, 9.206, 12.126], [6.152, 6.6, 12.82], [10.489, 1.35, 7.596], [3.357, 1.663, 6.316], [1.67, 5.115, 10.668], [8.288, 2.269, 6.676], [0.546, 4.617, 11.716], [3.028, 5.443, 11.482], [10.572, 5.208, 15.875], [7.811, 7.96, 10.571], [9.252, 4.658, 5.826], [2.946, 2.609, 7.597], [0.332, 9.541, 6.164], [7.968, 9.395, 11.299], [2.288, 4.052, 7.925], [7.985, 3.82, 6.357], [8.599, 2.178, 9.312], [7.767, 2.761, 10.541], [4.647, 9.438, 7.396], [2.804, 10.315, 9.476], [0.233, 6.815, 6.143], [1.908, 10.267, 8.115], [6.268, 4.406, 8.601], [8.918, 1.454, 7.914], [4.84, 5.424, 5.993], [9.745, 4.215, 12.558], [10.433, 8.205, 8.392], [2.102, 7.68, 12.674], [6.508, 3.682, 10.026], [7.622, 9.087, 7.671], [9.194, 7.126, 10.483], [4.16, 0.255, 6.543], [5.475, 5.844, 8.568], [5.861, 4.002, 14.348], [4.175, 7.852, 7.149], [10.364, 5.351, 6.781], [8.543, 8.26, 6.618], [1.026, 4.237, 6.924], [3.072, 6.387, 12.83], [8.676, 3.624, 11.499], [4.233, 2.712, 5.399], [7.106, 1.483, 11.318], [5.255, 3.833, 6.015], [8.458, 9.319, 19.781], [7.098, 0.557, 24.406], [6.892, 2.492, 20.18], [7.102, 4.057, 24.416], [1.847, 0.555, 24.407], [9.02, 5.287, 13.55], [3.143, 9.298, 24.038], [7.959, 6.074, 16.105], [6.455, 4.688, 17.194], [9.868, 2.305, 22.647], [4.479, 5.12, 17.932], [8.578, 1.685, 19.336], [2.302, 0.077, 16.99], [9.54, 7.557, 24.459], [7.146, 5.804, 22.455], [4.582, 5.542, 19.804], [5.811, 4.181, 20.801], [7.143, 9.307, 22.449], [1.457, 5.694, 20.241], [0.634, 0.656, 20.849], [1.014, 9.255, 18.897], [3.208, 8.133, 15.752], [7.148, 2.314, 22.453], [6.633, 5.873, 18.842], [9.847, 6.201, 17.534], [1.895, 5.801, 22.455], [3.145, 2.301, 24.04], [7.099, 7.558, 24.408], [6.625, 9.382, 20.232], [8.333, 3.961, 20.447], [8.395, 9.304, 24.033], [4.615, 9.3, 22.647], [0.481, 0.555, 22.933], [8.396, 2.303, 24.037], [9.646, 0.221, 17.356], [8.396, 5.804, 24.04], [3.144, 5.799, 24.042], [0.48, 7.554, 22.934], [4.288, 7.551, 24.465], [0.724, 1.368, 16.365], [4.293, 4.049, 24.467], [7.173, 9.325, 15.866], [5.729, 7.551, 22.937], [6.051, 7.46, 20.764], [4.618, 5.802, 22.654], [9.964, 0.025, 19.279], [1.847, 7.551, 24.41], [0.484, 4.054, 22.937], [4.919, 0.592, 16.32], [2.206, 2.094, 20.207], [9.54, 0.552, 24.458], [9.867, 9.305, 22.641], [2.746, 5.531, 14.102], [4.288, 0.546, 24.46], [1.898, 2.311, 22.454], [5.893, 10.258, 18.564], [0.529, 3.9, 20.815], [3.632, 2.085, 18.619], [2.3, 8.921, 20.365], [5.734, 4.053, 22.941], [9.406, 6.328, 19.548], [9.852, 3.454, 19.13], [6.102, 0.719, 20.879], [4.62, 2.304, 22.653], [1.894, 9.302, 22.451], [9.543, 4.052, 24.461], [5.729, 0.552, 22.935], [9.484, 2.444, 16.087], [7.746, 5.87, 20.44], [1.851, 4.054, 24.415], [9.516, 8.024, 16.743], [9.868, 5.804, 22.651], [7.547, 1.09, 16.829], [3.148, 0.288, 20.254], [0.751, 1.977, 18.69], [4.583, 7.079, 12.865], [6.749, 7.517, 14.014], [3.289, 10.052, 12.878], [1.355, 6.983, 17.512], [4.121, 0.434, 17.966], [8.261, 7.935, 15.358], [3.157, 6.966, 20.112], [9.205, 4.15, 15.212], [2.64, 4.861, 16.238], [4.933, 9.201, 14.557], [1.918, 2.796, 15.977], [0.425, 0.183, 14.804], [4.44, 1.47, 11.988], [10.069, 3.151, 13.75], [6.14, 10.403, 12.961], [2.213, 8.604, 17.197], [0.756, 4.831, 18.482], [8.72, 4.353, 17.653], [0.82, 7.548, 20.898], [3.024, 4.281, 20.221], [6.437, 2.905, 18.2]]}, "run_times": ["melt and quench of 2 cells with the learned potential PET-MAD, 64 runs (168 atoms): 2,417 to 5,120 s each on 4 vCPUs (AMD EPYC, Intel Xeon).", "r²SCAN relaxation, 127 runs (168 atoms): 125 to 1,059 s each on 16 vCPUs (AMD EPYC, Intel Xeon).", "HSE06 single point, 4 runs (168 atoms): 414 to 1,059 s each on 16 vCPUs (AMD EPYC, Intel Xeon)."]}